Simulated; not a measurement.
{"film": "amorphous Ga–Zn oxide (Ga:Zn = 1:5)", "defect": "an oxygen vacancy", "series": "Oxygen vacancies in amorphous Ga–Zn oxide (Ga:Zn = 1:5), from site to site", "method": "Plane-wave PAW DFT in our DFT code, at the one k-point (¼, ¼, ¼) and at the film's own fixed lattice. r²SCAN found the structures, with the middle of a smooth cutoff at 330 eV in the searches and then at 540 eV. HSE06, DD-PBE0 and HISS are single points at those structures, at 510 eV. DD-PBE0 has 1/ε∞ = 0.288 of exact exchange, by the film's calculated ε∞, and HISS is a double range-separated hybrid. An even number of electrons was relaxed without spin, and then tested for a lower magnetic state in r²SCAN, but in the hybrids only at saddles with a narrow gap. \"HSE06, relaxed\" is no single point, but has each structure converged again in HSE06. At each charge DFT relaxed starting structures about the site, and for a full shell that stayed there a learned potential proposed more. The lowest form at the site was taken, which needn't be the lowest in the cell. Where hops were searched, it then settled, step by step, into any lower minimum that it reaches with its electrons kept, either over less than 0.2 eV or, if that minimum is no hop away, by a way no higher than its lowest hop. Values are for the settled form unless they say otherwise. A vacancy lies at that O site of the perfect film which is left over when all O are matched to those by the least movement, so it can move while trapped electrons stay on some of the same metals. An ionised one often settles at another site, and its main level then includes that move. Annealing, which wasn't done, would let an ionised one find lower sites and the glass close up further about it, and so raise its levels. A formation energy has the Fermi level at the conduction edge, counts O from ½O₂ and H from ½H₂ at rest, and has Kumagai and Oba's correction for a charge's images. A level (q/q′) is the Fermi level at which those charges tie. Levels are counted from the same method's conduction edge in the perfect cell, with its atoms at rest, so a negative one is in the gap and a positive one in the band. That edge is at Γ, from a 2×2×2 mesh. Electrons that spread over more than a quarter of the atoms are the band's, and give no value. Atoms' shares and charges, lengths and harmonic wavenumbers are r²SCAN's. A free energy adds the ideal gas and three modes for each atom that comes or goes, and no other change in the film's vibrations or edges. To see whether the glass itself had relaxed, each full shell's form was undone, with any missing O put back in the best of up to 25 holes. A form one hop away wasn't, and may include such a gain. It's the end of one of the lowest few hops, and others may end lower. In, Ga and Zn count as bonded to O within 2.65, 2.35 and 2.5 Å, and to H within 2.45, 2.2 and 2.25. A bond to O is broken or made if it passes that by 0.15 Å on both sides. Coordinates are in Å from the O, the vacant site, the H or the middle of two H.", "film's_making": "The film is modelled by 7 cubic, periodic and stoichiometric cells of 150 atoms, with no surface and no hydrogen of their own. A learned potential cooled each from a melt, at 30 K/ps from 1,900 to 700 K, at no pressure. Most compositions were cooled more slowly, but those like this one then tend to crystallise. 1 more of this film's cells was dropped for beginning to crystallise. r²SCAN relaxed the cells to zero pressure, though a cube keeps a shear stress of about 1 GPa, and aged them: it put a vacancy (neutral, and +2) or a proton at each O, or a hydride beside each metal atom, relaxed, undid that and relaxed again, and kept any form that was over 0.04 eV lower with no O–O or metal–metal bond. A wider search can still find lower ones. A sputtered or ALD film isn't made so, and its structure may differ.", "known_errors": "At 34 sites r²SCAN's search was repeated with twice the effort and another seed. Of their 60 forms, 49 kept their energy within 0.05 eV. Seven came out lower, by up to 0.4 eV (about 30% of r²SCAN's gap), and four higher, by up to 0.75. Forms in five compositions were relaxed again in cells eight times as large, in r²SCAN at the lower cutoff and with no new search. Some bare vacancies then gave their electrons to the band, and fell by 0.4 to 1.5 eV (30% of r²SCAN's gap or more), so the small cell can hold forms that a film wouldn't. They were all three neutral ones whose filled level lay within 0.3 eV of the conduction edge, three of 13 from there to 0.7, and seven of nine at +1 within 0.6, but none of 13 deeper forms. With electrons kept at the defect, 39 levels moved by 0.05 eV (root mean square; 4% of that gap), and 81 formation energies by 0.06, but 20 others, in which more than five atoms move over 0.5 Å, by 0.18 (15%). At the same structures, 16 r²SCAN levels differed in VASP by 0.04 eV, and 40 formation energies by 0.07 (root mean squares; 3 and 5% of the gap). From each method's conduction edge, 29 levels lay on average 0.57 eV higher in r²SCAN than in the RPA with G₀W₀'s edge, and 0.40 higher in HSE06 (19 and 14% of G₀W₀'s gap). DD-PBE0's and HISS's differed from the RPA's by 2 and 5% of it (root mean squares), though their gaps are 17% wider. Where the ionised vacancy barely stays at its site, how far it settles depends on the search. ", "lab_check": "We found no measured thermodynamic level or formation energy of this defect in an amorphous film, so those and their trends with composition are unchecked. In crystalline ZnO, each method makes the vacancy deep, with no stable +1 charge, as is observed. Its filled level's depth there was 32% (1.0 eV) less than its absorption peak's energy in HSE06, which misses our bar of 0.8 eV, and 9 to 11% less in DD-PBE0 and HISS. With no bar set, 53 neutral vacancies' filled levels in amorphous InGaZnO₄ were compared with the mean optical depths of states in two sorts of transistor, which were put down to vacancies only by comparison with DFT. On average HSE06's were 17 and 31% too shallow, DD-PBE0's 36 and 13% too deep, and HISS's within 15%. HSE06's gap of amorphous InGaZnO₄ is 21% under measured ones, and DD-PBE0's and HISS's are 8 to 9% over.", "cell": {"atoms": "Ga12 Zn60 O78", "side_Å": 12.24, "film's_density_g/cm³": 5.27}, "site": "cell 6, site 91 (GaZn2), an O that was chosen at random, apart from its cell's others", "that_O_in_the_perfect_film": {"its_metals_(and_how_many_O_each_has)": "Zn at 1.88 Å (4 O), Zn at 1.90 Å (4 O), Ga at 1.98 Å (5 O)", "Bader_charge_e": -1.3, "electron's_potential_energy_over_the_mean_at_O_eV": 0.52, "atoms_within_3.5_Å_xyz": "O 0.00 0.00 0.00; Zn 1.13 -0.34 -1.47; Zn -1.82 -0.47 -0.26; Ga 1.28 -0.63 1.38; O 2.58 -0.72 0.05; Zn -0.87 1.45 2.09; Zn -0.06 -2.76 -0.33; O 1.00 0.86 2.48; O 0.40 -2.26 1.62; O -2.18 -0.08 1.83; O 1.27 -2.33 -1.69; O -2.02 -2.41 -0.28; Zn -1.21 -1.69 2.55; O -0.23 3.06 1.25; O -2.59 -0.16 -2.16; O 1.67 0.64 -2.96"}, "cell's_gap_eV": {"r²SCAN": 1.38, "HSE06": 2.57, "DD-PBE0": 3.63, "HISS": 3.46, "HSE06, relaxed": 2.59}, "calculated_static_permittivity_in_the_correction": 11.1, "charges": [{"charge": "+2", "starting_structures": "27, of which 1 went to another place or bonding", "film's_change": {"furthest_move": "O by 1.13 Å", "move_over_0.5_Å": "5 O and 6 Zn", "bonds_broken": "1 Ga–O and 5 Zn–O", "bonds_made": "6 Zn–O"}, "atoms_within_3.5_Å_xyz": "Ga 1.54 -0.82 1.62; O 2.37 -0.63 0.01; O -2.00 -0.10 1.56; O 0.36 -2.20 1.51; Zn -0.26 -2.67 -0.37; Zn -2.63 -0.58 -0.27; Zn -0.85 1.44 2.15; O 0.99 0.75 2.43; O 0.29 -1.89 -1.97; Zn 1.77 -0.81 -1.96; O -0.17 2.94 1.14; Zn -1.22 -1.65 2.51; O -2.22 -2.46 -0.30", "formation_energy_eV": {"r²SCAN": 3.04, "HSE06": 3.42, "DD-PBE0": 4.35, "HISS": 4.37, "HSE06, relaxed": 3.44}, "of_which_the_images'_correction_in_r²SCAN_eV": 0.45}, {"charge": "+1", "starting_structures": "4, of which 2 gave electrons to the conduction band", "trapped_electrons": {"of_the_highest_filled_level": "Zn with 3 O has 24% (and gains 0.34 e), Zn with 3 O has 20% (and gains 0.28 e)", "closest_of_those_metals": "Zn–Zn at 2.73 Å, against 3.19 in the perfect film"}, "film's_change": {"furthest_move": "Ga by 0.47 Å"}, "trapped_electrons'_Kohn–Sham_level_eV": {"r²SCAN": -0.96, "HSE06": -1.67, "DD-PBE0": -2.64, "HISS": -2.29, "HSE06, relaxed": -1.58}, "formation_energy_eV": {"r²SCAN": 3.2, "HSE06": 3.34, "DD-PBE0": 3.85, "HISS": 4.01, "HSE06, relaxed": 3.34}, "of_which_the_images'_correction_in_r²SCAN_eV": 0.15}, {"charge": "0", "starting_structures": "38, of which 9 gave electrons to the conduction band", "trapped_electrons": {"of_the_highest_filled_level": "Zn with 3 O has 22% (and gains 0.54 e), Zn with 3 O has 21% (and gains 0.51 e)", "closest_of_those_metals": "Zn–Zn at 2.42 Å, against 3.19 in the perfect film"}, "film's_change": {"furthest_move": "Ga by 0.44 Å"}, "atoms_within_3.5_Å_xyz": "Zn 0.77 -0.37 -1.34; Zn -1.49 -0.46 -0.48; Ga 1.55 -0.83 1.66; O 2.38 -0.64 0.04; O -2.04 -0.06 1.56; Zn -0.88 1.44 2.13; O 0.98 0.75 2.44; Zn -0.08 -2.75 -0.36; O 0.39 -2.25 1.61; O -2.04 -2.37 -0.31; O 1.30 -2.37 -1.69; Zn -1.25 -1.61 2.49; O -0.18 3.00 1.23; O 1.58 0.54 -2.85; O -2.67 -0.13 -2.24", "trapped_electrons'_Kohn–Sham_level_eV": {"r²SCAN": -0.5, "HSE06": -1.08, "DD-PBE0": -1.99, "HISS": -1.53, "HSE06, relaxed": -1.12}, "formation_energy_eV": {"r²SCAN": 2.86, "HSE06": 2.72, "DD-PBE0": 2.8, "HISS": 3.1, "HSE06, relaxed": 2.71}}], "level_(+2/0)_from_the_conduction_edge_eV": {"r²SCAN": -0.09, "HSE06": -0.35, "DD-PBE0": -0.78, "HISS": -0.63, "HSE06, relaxed": -0.36}, "stable_charge_at_the_conduction_edge,_before_any_hop": {"r²SCAN": "0", "HSE06": "0", "DD-PBE0": "0", "HISS": "0", "HSE06, relaxed": "0"}, "those_methods_agree_on_it": true, "levels_with_every_charge_at_the_chosen_site_eV": {"(+2/+1)": {"r²SCAN": 0.16, "HSE06": -0.08, "DD-PBE0": -0.5, "HISS": -0.36, "HSE06, relaxed": -0.1}, "(+1/0)": {"r²SCAN": -0.34, "HSE06": -0.62, "DD-PBE0": -1.05, "HISS": -0.91, "HSE06, relaxed": -0.63}}, "correlation_energy_U_there,_the_second_electron's_level_less_the_first's_eV": {"r²SCAN": -0.5, "HSE06": -0.54, "DD-PBE0": -0.55, "HISS": -0.55, "HSE06, relaxed": -0.53}, "note_on_the_runs": "A run of rough relaxations has up to four, with the time of all and the steps of the longest.", "run_times": ["rough r²SCAN relaxations of a search, in our DFT code, 30 runs (149 to 150 atoms): 62 to 1,901 s each on 4 vCPUs (AMD EPYC, Intel Xeon).", "relaxations with a learned potential, and not DFT, 2 runs (149 atoms): 5 to 7 s each on one shared H100.", "r²SCAN relaxation and single point, in our DFT code, 5 runs (149 to 150 atoms): 198 to 989 s each on 8 vCPUs (Intel Xeon).", "single points in HSE06, DD-PBE0, HISS, with the search for lower states, in our DFT code, 4 runs (149 to 150 atoms): 35 to 129 s each on one H100.", "HSE06 relaxation and single point, in our DFT code, 4 runs (149 to 150 atoms): 18 to 57 s each on one H100.", "the molecule O₂ in each method, in our DFT code (2 atoms): 270 s on 8 vCPUs (AMD EPYC).", "r²SCAN force constants by finite differences, in our DFT code (150 atoms): 116 s on 8 vCPUs (AMD EPYC).", "single points in r²SCAN, HSE06, DD-PBE0, HISS, with the search for lower states, in our DFT code (150 atoms): 99 s on one H100.", "single points in HSE06, with the search for lower states, in our DFT code (150 atoms): 33 s on one H100."]}